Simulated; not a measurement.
{"formula": "MgAg12Ga3", "space_group": "P4/mmm", "property": "relaxed structure and formation energy", "method": {"name": "r²SCAN", "program": "dft", "known_error": "On alloys and other crystals with few anions or none in our tests, it missed measured formation enthalpies by 0.05 eV per atom and volumes by 1.5% on average. Its competing phases and elements may have used any of our builds. Put on one zero, their energies agreed within 0.13 meV per atom in nine of ten, but about one magnetic run in fifty ended in another state."}, "notes": ["A learned potential took the relaxation's first steps, and DFT finished it. No distortion of lower symmetry was looked for, except any that an order of spins or orbitals brings, so the crystal may be unstable against one.", "The hull is built from a list of measured and predicted phases of these elements, in the same method. Most of those were relaxed by a learned potential and then loosely by DFT, which in a few left the potential's cell as it was.", "In our tests the cohesive energies of 22 transition metals missed by 0.4 eV per atom on average, and a compound carries its elements' errors in proportion.", "The states at the Fermi level are averaged over about 0.1 eV.", "A label such as Ag1 counts that element's sites, in the structure's order.", "The formation energy is relative to hcp Mg, fcc Ag and α-Ga.", "Our list of phases has no other structure of this formula, so none was compared."], "values": {"formation_energy_eV_per_atom": -0.014, "energy_above_hull_meV_per_atom": 29, "cohesive_energy_eV_per_atom": 2.81, "band_gap_eV": 0.0, "states_at_fermi_level_per_eV_per_atom": 0.31, "unenhanced_sommerfeld_coefficient_mJ_per_K2_per_mol_of_atoms": 0.73, "density_g_per_cm3": 9.29, "volume_Å3_per_atom": 17.06, "magnetic_order": "none", "dimensions_of_bonding": 3, "is_polar": false, "nearest_neighbours_Å": {"Ag–Ag": 2.87, "Ag–Ga": 2.87, "Mg–Ag": 2.89}, "neighbours": {"Mg": "12 Ag (4 at 2.89 and 8 at 2.91 Å) [cuboctahedron]", "Ag1": "4 Mg at 2.89 Å and 8 Ag at 2.91 Å [cuboctahedron]", "Ag2, Ag3 and Ag5": "8 Ag at 2.87 to 2.89 Å and 4 Ga at 2.88 to 2.89 Å [cuboctahedron]", "Ag4": "2 Ga at 2.87 Å, 8 Ag (2 at 2.88, 4 at 2.89 and 2 at 2.91 Å) and 2 Mg at 2.91 Å [cuboctahedron]", "Ga1 and Ga2": "12 Ag at 2.87 to 2.89 Å [cuboctahedron]"}, "lowest_mixture_of_other_formulas": [{"formula": "Ag7Ga2", "space_group": "P-62m", "share_of_atoms": 0.715, "formation_energy_eV_per_atom": -0.014, "structure_is_by_analogy": true}, {"formula": "Mg2Ag6Ga", "space_group": "P4_2/mnm", "share_of_atoms": 0.258, "formation_energy_eV_per_atom": -0.114, "structure_is_from": "Alexandria"}, {"formula": "Mg3Ag13", "space_group": "P4mm", "share_of_atoms": 0.027, "formation_energy_eV_per_atom": -0.098, "structure_is_by_analogy": true}], "energy_above_that_mixture_meV_per_atom": 29}, "structure": {"cell": {"a": 4.094, "c": 16.289}, "sites": [["Mg", "1a", 0, 0, 0], ["Ag", "1c", 0.5, 0.5, 0], ["Ag", "1d", 0.5, 0.5, 0.5], ["Ag", "2h", 0.5, 0.5, 0.2517], ["Ag", "4i", 0, 0.5, 0.1273], ["Ag", "4i", 0, 0.5, 0.3756], ["Ga", "1b", 0, 0, 0.5], ["Ga", "2g", 0, 0, 0.2509]], "relaxed_in": "r²SCAN", "before_relaxation": {"source": "a calculated one from the Alexandria database", "space_group": "P4/mmm", "cell": {"a": 4.103, "c": 16.745}, "sites": [["Mg", "1a", 0, 0, 0], ["Ag", "1c", 0.5, 0.5, 0], ["Ag", "1d", 0.5, 0.5, 0.5], ["Ag", "2h", 0.5, 0.5, 0.2513], ["Ag", "4i", 0, 0.5, 0.1263], ["Ag", "4i", 0, 0.5, 0.3751], ["Ga", "1b", 0, 0, 0.5], ["Ga", "2g", 0, 0, 0.2506]]}}, "notes_on_the_results": {"notes": ["The relaxed crystal is itself among the listed phases, one from Alexandria.", "No lower state came from starting with parallel or opposed spins."]}, "run_times": {"relaxation_and_ground_state": ["The learned potential PET-MAD, first guess at the structure, which DFT may not use (16 atoms): 16 s on 4 vCPUs (AMD EPYC).", "r²SCAN single point, 6 runs (16 atoms): from 9 s (32 k-points, spin-polarised) to 18 s (144 k-points, spin-polarised, light settings) on 4 vCPUs (AMD EPYC), summing to 82 s.", "r²SCAN single point, 5 runs: from 11 s to 49 s (both of those: 32 atoms, 72 k-points, spin-polarised, light settings) on 16 vCPUs, summing to 2.0 min.", "r²SCAN relaxation (16 atoms, 243 k-points, 5 steps): 11 s on 16 vCPUs (AMD EPYC).", "r²SCAN single point with band energies (16 atoms, 196 k-points, bands at 103 k-points): 15 s on 16 vCPUs (Intel Xeon).", "Together these used 46 vCPU-minutes."]}}